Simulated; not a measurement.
{"formula": "MgNi3C", "space_group": "Pm-3m", "property": "sound speeds, the Debye temperature, and rough estimates of the thermal conductivity", "method": {"name": "Christoffel's equation for sound, starting from the crystal as relaxed in BLYP", "program": "dft", "run_in": "BLYP", "by_quantity": ["Debye temperature, longitudinal speed of sound, transverse speed of sound: BLYP, from the elastic constants"], "in_general": "The elastic constants, from strained cells in the ground state's own method, give the speeds and the Debye temperature. Cahill's model gives the conductivity of a glass, and Slack's formula a rough one for the crystal, with no scattering calculated and the anharmonicity guessed from Poisson's ratio. In our test on 51 measured crystals, with r²SCAN's elastic constants, Slack's was typically off by a factor of 2.6, either way. The ground state's own program gives the stresses. Our own scripts fit the elastic constants to them, and apply the published formulas."}, "structure": {"cell": {"a": 3.867}, "sites": [["Mg", "1a", 0, 0, 0], ["Ni", "3c", 0, 0.5, 0.5], ["C", "1b", 0.5, 0.5, 0.5]], "relaxed_in": "BLYP", "starting_structure": "a calculated one from the Materials Project"}, "values": {"longitudinal_sound_speed_of_a_polycrystal_in_km/s": 5.92, "shear_sound_speed_of_a_polycrystal_in_km/s": 2.65, "Debye_mean_of_the_sound_speeds_in_km/s": 2.89, "highest_sound_speed_in_any_direction_in_km/s": 6.65, "lowest_sound_speed_in_any_direction_in_km/s": 2.06, "acoustic_impedance_of_a_polycrystal_in_MRayl": 36.1, "Debye_temperature_from_the_elastic_constants_in_K": 381, "least_lattice_thermal_conductivity_at_300_K_by_Cahill's_model_in_W/(m_K)": 1.04, "lattice_thermal_conductivity_at_300_K_by_Slack's_formula_in_W/(m_K)": null}, "notes_on_the_results": {"notes": ["Sound, from the elastic constants by the DFT code's BLYP: in a polycrystal 5.92 km/s lengthwise and 2.65 in shear, from a bulk modulus of 157 GPa, a shear modulus of 42.7 GPa and a density of 6.10 g/cm³. Its acoustic impedance is 36.1 MRayl.", "The three waves' speeds in km/s are 6.65, 2.06 and 2.06 along a. Over all directions they range from 2.06 to 6.65.", "Debye temperature: 381 K, from a mean speed of 2.89 km/s, which is over the single crystal's directions and weights the slowest waves most.", "Cahill's model gives 1.04 W/(m K) at 300 K for the conductivity that its lattice would have as a glass, which is roughly the least that it could have.", "In BLYP it is a metal, whose electrons carry and scatter heat, so Slack's estimate is left out."]}, "run_times": {"this_calculation": ["BLYP relaxation in a fixed cell for the elastic constants, 2 runs (5 atoms, 18×18×18 k-mesh, 1 step): 8 to 9 s each on 16 vCPUs (AMD EPYC)."]}}